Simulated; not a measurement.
{"material": "β-Al₁.₅Ga₀.₅O₃/β-Al₀.₅Ga₁.₅O₃ on β-Al₀.₅Ga₁.₅O₃(001)", "family": "junctions of β-Ga₂O₃'s alloys", "design": {"substrate": "beta-Al0.5Ga1.5O3", "face": "001", "first": "beta-Al1.5Ga0.5O3", "second": "beta-Al0.5Ga1.5O3"}, "junction": "β-Al₁.₅Ga₀.₅O₃/β-Al₀.₅Ga₁.₅O₃ on β-Al₀.₅Ga₁.₅O₃(001)", "structure": "β-gallia", "substrate": "β-Al₀.₅Ga₁.₅O₃", "face": "(001)", "method": {"program": "dft", "version": "0.2.0 for most permittivities and relaxations of superlattices", "settings": "PAW at 520 eV. Each layer is relaxed in r²SCAN as a strained bulk crystal. Its band edges are those of a dielectric-dependent hybrid, which is PBE0 with its share of exact exchange set once to the inverse of the layer's electronic permittivity in r²SCAN. r²SCAN adds the shifts from a finer k-mesh and from spin–orbit coupling. The potentials at the atoms of an r²SCAN superlattice line up the two layers, whose middles are held while the interfaces relax, and the barriers are the mean of its two interfaces'."}, "check_against_measurements": {"summary": "The barrier for electrons was compared with 10 measured junctions of β-(Al,Ga)₂O₃ on β-Ga₂O₃ (Bhuiyan et al., 2020, 2021 and 2023; Wakabayashi et al., 2018), each a valence offset from photoemission plus measured gaps, with up to 52% Al, which was rounded to eighths. Its mean error was 0.07 eV in a value and 0.12 eV in a change between two junctions, but nine of the ten come from one laboratory and are uncertain by 0.15 to 0.2 eV, and four are on (100), which isn't offered here since its calculated value depends by up to 0.2 eV on where the alloy's cell is cut. The barrier for holes, on which the type of alignment rests, failed its check, and the face's effect, alloys with In or more Al, other substrates and the gaps are unchecked.", "properties": {"barrier for electrons": {"bar": "met", "least_change_taken_as_resolved": "0.2 eV"}}, "failed": {"barrier for holes": "an error in a change of 0.133 eV, against a bar of 0.06 and 0.125 for predicting no change"}}, "warnings": "An alloy is one small ordered cell, the interfaces are undoped, and the atoms don't vibrate. Whether a layer could be grown, or would relax its strain, separate or take another structure, is untested.", "definitions": "The barrier for electrons is the second layer's conduction edge less the first's, and that for holes is the first's valence edge less the second's. Of the four methods, the last is the result, and the only one that the check against measurements speaks of. The substrate only sets the lattice in the plane. Strain is positive under tension, against a lattice that in an alloy is interpolated linearly between calculated ones.", "barriers_from_the_first_layer_into_the_second_eV": {"r²SCAN": {"electrons": -0.857, "holes": 0.022}, "HSE06": {"electrons": -0.804, "holes": -0.026}, "dielectric-dependent hybrid": {"electrons": -0.936, "holes": -0.27}, "that hybrid with spin–orbit coupling": {"electrons": -0.936, "holes": -0.27}}, "calculated_alignment": "straddling (type I)", "layers": [{"material": "β-Al₁.₅Ga₀.₅O₃", "is_an_ordered_model_of_an_alloy": true, "strains_along_the_cell_vectors_in_the_plane_percent": [1.87, 2.21], "principal_strains_in_the_plane_percent": [1.87, 2.21], "strain_along_the_growth_percent": -1.09, "mean_bonds_A": {"Al–O": 1.95, "Al–O in tetrahedra": 1.783, "Ga–O in tetrahedra": 1.85}, "electronic_permittivity_r2scan": 3.18, "share_of_exact_exchange": 0.315, "orbitals_of_the_edges_r2scan": {"valence": {"O 2p": 0.979, "Al 3p": 0.01}, "conduction": {"O 2s": 0.298, "O 2p": 0.083, "Al 3s": 0.269, "Al 3p": 0.015, "Ga 4s": 0.334}}, "gap_eV": {"r²SCAN": 4.206, "HSE06": 5.331, "dielectric-dependent hybrid": 6.753, "that hybrid with spin–orbit coupling": 6.753}, "structure_before_relaxing_A": {"symbols": ["O", "O", "O", "O", "O", "O", "O", "O", "O", "O", "O", "O", "Al", "Al", "Al", "Al", "Al", "Ga", "Al", "Ga"], "cell": [[12.142, 0.0, 0.0], [0.0, 3.007, 0.0], [-1.353417, 0.0, 5.4327]], "positions": [[1.854554, 0.0, 0.597597], [7.925554, 1.5035, 0.597597], [5.674604, 0.0, 1.396204], [11.745604, 1.5035, 1.396204], [9.449991, 0.0, 2.37409], [3.378991, 1.5035, 2.37409], [1.338592, 0.0, 3.05861], [7.409592, 1.5035, 3.05861], [5.113979, 0.0, 4.036496], [-0.957021, 1.5035, 4.036496], [8.934029, 0.0, 4.835103], [2.863029, 1.5035, 4.835103], [7.588747, 0.0, 1.705868], [1.517747, 1.5035, 1.705868], [3.199836, 0.0, 3.726833], [9.270836, 1.5035, 3.726833], [10.77177, 0.0, 1.113704], [4.70077, 1.5035, 1.113704], [0.016814, 0.0, 4.318997], [6.087814, 1.5035, 4.318997]]}, "structure_after_relaxing_A": {"symbols": ["O", "O", "O", "O", "O", "O", "O", "O", "O", "O", "O", "O", "Al", "Al", "Al", "Al", "Al", "Ga", "Al", "Ga"], "cell": [[12.142, 0.0, 0.0], [0.0, 3.007, 0.0], [-1.407289, 0.0, 5.439259]], "positions": [[1.716947, -0.0, 0.592535], [7.892316, 1.5035, 0.623251], [5.745509, 0.0, 1.434022], [11.710789, 1.5035, 1.406538], [9.455411, 0.0, 2.343718], [3.275507, 1.5035, 2.355161], [1.2793, -0.0, 3.095541], [7.459204, 1.5035, 3.084098], [4.989202, -0.0, 4.005237], [-0.976078, 1.5035, 4.032721], [9.017764, 0.0, 4.846724], [2.842395, 1.5035, 4.816008], [7.609981, 0.0, 1.729746], [1.435997, 1.5035, 1.705796], [3.12473, -0.0, 3.709513], [9.298714, 1.5035, 3.733462], [10.798444, 0.0, 1.128245], [4.71353, 1.5035, 1.143463], [-0.063733, -0.0, 4.311013], [6.021181, 1.5035, 4.295796]]}}, {"material": "β-Al₀.₅Ga₁.₅O₃", "is_an_ordered_model_of_an_alloy": true, "strains_along_the_cell_vectors_in_the_plane_percent": [0.0, 0.0], "principal_strains_in_the_plane_percent": [0.0, 0.0], "strain_along_the_growth_percent": -0.04, "mean_bonds_A": {"Al–O": 1.941, "Ga–O": 1.989, "Ga–O in tetrahedra": 1.843}, "electronic_permittivity_r2scan": 3.56, "share_of_exact_exchange": 0.281, "orbitals_of_the_edges_r2scan": {"valence": {"O 2p": 0.984, "Ga 3d": 0.011}, "conduction": {"O 2s": 0.307, "O 2p": 0.046, "Al 3s": 0.075, "Ga 4s": 0.56, "Ga 4p": 0.012}}, "gap_eV": {"r²SCAN": 3.371, "HSE06": 4.501, "dielectric-dependent hybrid": 5.546, "that hybrid with spin–orbit coupling": 5.547}, "structure_before_relaxing_A": {"symbols": ["O", "O", "O", "O", "O", "O", "O", "O", "O", "O", "O", "O", "Al", "Ga", "Al", "Ga", "Ga", "Ga", "Ga", "Ga"], "cell": [[12.142, 0.0, 0.0], [0.0, 3.007, 0.0], [-1.381025, 0.0, 5.593022]], "positions": [[1.851517, 0.0, 0.615232], [7.922517, 1.5035, 0.615232], [5.667508, 0.0, 1.437407], [11.738508, 1.5035, 1.437407], [9.437926, 0.0, 2.44415], [3.366926, 1.5035, 2.44415], [1.323049, 0.0, 3.148871], [7.394049, 1.5035, 3.148871], [5.093466, 0.0, 4.155615], [-0.977534, 1.5035, 4.155615], [8.909457, 0.0, 4.977789], [2.838457, 1.5035, 4.977789], [7.580078, 0.0, 1.756209], [1.509078, 1.5035, 1.756209], [3.180897, 0.0, 3.836813], [9.251897, 1.5035, 3.836813], [10.76611, 0.0, 1.146569], [4.69511, 1.5035, 1.146569], [-0.005135, 0.0, 4.446452], [6.065865, 1.5035, 4.446452]]}, "structure_after_relaxing_A": {"symbols": ["O", "O", "O", "O", "O", "O", "O", "O", "O", "O", "O", "O", "Al", "Ga", "Al", "Ga", "Ga", "Ga", "Ga", "Ga"], "cell": [[12.142, 0.0, 0.0], [0.0, 3.007, 0.0], [-1.398956, 0.0, 5.590977]], "positions": [[1.877135, 0.0, 0.618716], [7.864359, 1.5035, 0.645407], [5.711244, -0.0, 1.439078], [11.747509, 1.5035, 1.44477], [9.363548, 0.0, 2.403462], [3.390356, 1.5035, 2.484016], [1.379497, -0.0, 3.187515], [7.352688, 1.5035, 3.106961], [5.0318, 0.0, 4.151899], [-1.004464, 1.5035, 4.146208], [8.865909, -0.0, 4.972262], [2.878685, 1.5035, 4.94557], [7.536525, -0.0, 1.753501], [1.518086, 1.5035, 1.78047], [3.20652, 0.0, 3.837476], [9.224958, 1.5035, 3.810507], [10.737857, 0.0, 1.147074], [4.699772, 1.5035, 1.14132], [0.005188, -0.0, 4.443904], [6.043272, 1.5035, 4.449657]]}}], "superlattice": {"thicknesses_A": {"β-Al₀.₅Ga₁.₅O₃": 14.0, "β-Al₁.₅Ga₀.₅O₃": 13.6}, "atoms_held": [1, 4, 7, 10, 13, 16, 19, 21, 23, 25, 26, 28, 31, 34, 37, 39, 41, 44, 46, 48, 51, 53, 54, 56, 58, 60, 63, 66, 69, 72, 75, 78, 80, 82, 85, 88, 91, 93, 95, 98], "structure_before_relaxing_A": {"symbols": ["O", "O", "O", "O", "O", "O", "O", "O", "O", "O", "O", "O", "O", "O", "O", "O", "O", "O", "O", "O", "O", "O", "O", "O", "O", "O", "O", "O", "O", "O", "Al", "Al", "Al", "Ga", "Ga", "Ga", "Al", "Al", "Ga", "Ga", "Ga", "Ga", "Ga", "Ga", "Ga", "Ga", "Ga", "Ga", "Ga", "Ga", "O", "O", "O", "O", "O", "O", "O", "O", "O", "O", "O", "O", "O", "O", "O", "O", "O", "O", "O", "O", "O", "O", "O", "O", "O", "O", "O", "O", "O", "O", "Al", "Al", "Al", "Al", "Al", "Al", "Al", "Al", "Al", "Al", "Al", "Al", "Ga", "Ga", "Al", "Al", "Al", "Ga", "Ga", "Ga"], "cell": [[12.142, 0.0, 0.0], [0.0, 3.007, 0.0], [5.126387, 0.0, 27.57559]], "positions": [[1.877135, 0.0, 0.618716], [12.620179, 0.0, 6.209693], [11.221223, 0.0, 11.80067], [7.864359, 1.5035, 0.645407], [6.465403, 1.5035, 6.236384], [5.066447, 1.5035, 11.827361], [5.711244, 0.0, 1.439078], [4.312288, 0.0, 7.030055], [2.913332, 0.0, 12.621032], [11.747509, 1.5035, 1.44477], [10.348553, 1.5035, 7.035747], [8.949597, 1.5035, 12.626724], [9.363548, 0.0, 2.403462], [7.964592, 0.0, 7.994439], [6.565636, 0.0, 13.585416], [3.390356, 1.5035, 2.484016], [1.9914, 1.5035, 8.074993], [12.734444, 1.5035, 13.66597], [1.379497, 0.0, 3.187515], [12.122541, 0.0, 8.778492], [7.352688, 1.5035, 3.106961], [5.953732, 1.5035, 8.697938], [5.0318, 0.0, 4.151899], [3.632844, 0.0, 9.742876], [11.137536, 1.5035, 4.146208], [9.73858, 1.5035, 9.737185], [8.865909, 0.0, 4.972262], [7.466953, 0.0, 10.563239], [2.878685, 1.5035, 4.94557], [13.621729, 1.5035, 10.536547], [7.536525, 0.0, 1.753501], [6.137569, 0.0, 7.344478], [4.738613, 0.0, 12.935455], [1.518086, 1.5035, 1.78047], [12.26113, 1.5035, 7.371447], [10.862174, 1.5035, 12.962424], [3.20652, 0.0, 3.837476], [1.807564, 0.0, 9.428453], [9.224958, 1.5035, 3.810507], [7.826002, 1.5035, 9.401484], [10.737857, 0.0, 1.147074], [9.338901, 0.0, 6.738051], [7.939945, 0.0, 12.329028], [4.699772, 1.5035, 1.14132], [3.300816, 1.5035, 6.732297], [14.04386, 1.5035, 12.323274], [12.147188, 0.0, 4.443904], [10.748232, 0.0, 10.034881], [6.043272, 1.5035, 4.449657], [4.644316, 1.5035, 10.040634], [9.657912, 0.0, 17.289607], [8.250623, 0.0, 22.728866], [3.691281, 1.5035, 17.320323], [14.425992, 1.5035, 22.759582], [13.686475, 0.0, 18.131094], [12.279186, 0.0, 23.570353], [7.509754, 1.5035, 18.10361], [6.102465, 1.5035, 23.542869], [5.254376, 0.0, 19.04079], [15.989087, 0.0, 24.480049], [11.216472, 1.5035, 19.052233], [9.809183, 1.5035, 24.491492], [10.627554, 0.0, 14.353354], [9.220265, 0.0, 19.792613], [7.812976, 0.0, 25.231872], [4.665458, 1.5035, 14.341911], [15.400169, 1.5035, 19.78117], [13.99288, 1.5035, 25.220429], [14.337456, 0.0, 15.26305], [12.930168, 0.0, 20.702309], [11.522878, 0.0, 26.141568], [8.372176, 1.5035, 15.290534], [6.964888, 1.5035, 20.729793], [5.557598, 1.5035, 26.169052], [6.224018, 0.0, 16.104537], [4.816729, 0.0, 21.543796], [15.55144, 0.0, 26.983055], [12.19065, 1.5035, 16.073821], [10.78336, 1.5035, 21.51308], [9.376072, 1.5035, 26.952339], [15.550946, 0.0, 18.426818], [14.143658, 0.0, 23.866077], [9.376962, 1.5035, 18.402868], [7.969673, 1.5035, 23.842127], [12.472984, 0.0, 14.967326], [11.065695, 0.0, 20.406585], [9.658406, 0.0, 25.845844], [6.504969, 1.5035, 14.991275], [5.09768, 1.5035, 20.430534], [15.83239, 1.5035, 25.869793], [6.597409, 0.0, 17.825317], [5.19012, 0.0, 23.264576], [12.654496, 1.5035, 17.840535], [11.247206, 1.5035, 23.279794], [9.284522, 0.0, 15.568826], [7.877232, 0.0, 21.008085], [6.469943, 0.0, 26.447344], [3.227435, 1.5035, 15.553609], [13.962146, 1.5035, 20.992868], [12.554857, 1.5035, 26.432127]]}, "structure_after_relaxing_A": {"symbols": ["O", "O", "O", "O", "O", "O", "O", "O", "O", "O", "O", "O", "O", "O", "O", "O", "O", "O", "O", "O", "O", "O", "O", "O", "O", "O", "O", "O", "O", "O", "Al", "Al", "Al", "Ga", "Ga", "Ga", "Al", "Al", "Ga", "Ga", "Ga", "Ga", "Ga", "Ga", "Ga", "Ga", "Ga", "Ga", "Ga", "Ga", "O", "O", "O", "O", "O", "O", "O", "O", "O", "O", "O", "O", "O", "O", "O", "O", "O", "O", "O", "O", "O", "O", "O", "O", "O", "O", "O", "O", "O", "O", "Al", "Al", "Al", "Al", "Al", "Al", "Al", "Al", "Al", "Al", "Al", "Al", "Ga", "Ga", "Al", "Al", "Al", "Ga", "Ga", "Ga"], "cell": [[12.142, 0.0, 0.0], [0.0, 3.007, 0.0], [5.126387, 0.0, 27.57559]], "positions": [[1.81686, 0.0, 0.571461], [12.620179, 0.0, 6.209693], [11.204788, -0.0, 11.803884], [7.878372, 1.5035, 0.657343], [6.465403, 1.5035, 6.236384], [5.089394, 1.5035, 11.833742], [5.725927, -0.0, 1.44748], [4.312288, 0.0, 7.030055], [2.938079, -0.0, 12.634337], [11.738377, 1.5035, 1.488392], [10.348553, 1.5035, 7.035747], [8.934778, 1.5035, 12.582565], [9.366928, -0.0, 2.406246], [7.964592, 0.0, 7.994439], [6.594213, -0.0, 13.623402], [3.379806, 1.5035, 2.473618], [1.9914, 1.5035, 8.074993], [12.707831, 1.5035, 13.637967], [1.379659, 0.0, 3.183532], [12.122541, 0.0, 8.778492], [7.35667, 1.5035, 3.112779], [5.953732, 1.5035, 8.697938], [5.027963, 0.0, 4.144606], [3.632844, 0.0, 9.742876], [11.134677, 1.5035, 4.164501], [9.73858, 1.5035, 9.737185], [8.865909, 0.0, 4.972262], [7.449244, -0.0, 10.554779], [2.878685, 1.5035, 4.94557], [13.628545, 1.5035, 10.541158], [7.5483, -0.0, 1.770465], [6.137569, 0.0, 7.344478], [4.77927, 0.0, 12.949448], [1.512747, 1.5035, 1.755968], [12.26113, 1.5035, 7.371447], [10.828248, 1.5035, 12.958566], [3.19411, -0.0, 3.837613], [1.807564, 0.0, 9.428453], [9.232277, 1.5035, 3.816173], [7.826002, 1.5035, 9.401484], [10.746734, -0.0, 1.151921], [9.338901, 0.0, 6.738051], [7.922038, 0.0, 12.318106], [4.712923, 1.5035, 1.166167], [3.300816, 1.5035, 6.732297], [14.055337, 1.5035, 12.324747], [12.147188, 0.0, 4.443904], [10.746265, -0.0, 10.035749], [6.043272, 1.5035, 4.449657], [4.648604, 1.5035, 10.044361], [9.644141, 0.0, 17.281538], [8.250623, 0.0, 22.728866], [3.697329, 1.5035, 17.324584], [14.425992, 1.5035, 22.759582], [13.686475, 0.0, 18.131094], [12.275842, 0.0, 23.56561], [7.509754, 1.5035, 18.10361], [6.100849, 1.5035, 23.55257], [5.254376, 0.0, 19.04079], [15.989383, 0.0, 24.475392], [11.216472, 1.5035, 19.052233], [9.813656, 1.5035, 24.498633], [10.653265, -0.0, 14.388772], [9.220265, 0.0, 19.792613], [7.816136, 0.0, 25.231849], [4.638671, 1.5035, 14.315529], [15.400169, 1.5035, 19.78117], [13.984166, 1.5035, 25.212128], [14.361482, 0.0, 15.272904], [12.930168, 0.0, 20.702309], [11.535186, -0.0, 26.15111], [8.35803, 1.5035, 15.253608], [6.964888, 1.5035, 20.729793], [5.553287, 1.5035, 26.195415], [6.207564, -0.0, 16.106805], [4.816729, 0.0, 21.543796], [15.514643, 0.0, 26.937053], [12.21368, 1.5035, 16.077891], [10.78336, 1.5035, 21.51308], [9.386941, 1.5035, 26.965586], [15.550946, 0.0, 18.426818], [14.131503, -0.0, 23.865058], [9.376962, 1.5035, 18.402868], [7.97594, 1.5035, 23.846697], [12.515343, 0.0, 14.978717], [11.065695, 0.0, 20.406585], [9.668526, -0.0, 25.861767], [6.473094, 1.5035, 14.985653], [5.09768, 1.5035, 20.430534], [15.828615, 1.5035, 25.845605], [6.594978, -0.0, 17.825879], [5.19012, 0.0, 23.264576], [12.657917, 1.5035, 17.844042], [11.247206, 1.5035, 23.279794], [9.270537, 0.0, 15.557414], [7.877232, 0.0, 21.008085], [6.479449, 0.0, 26.448529], [3.236477, 1.5035, 15.555564], [13.962146, 1.5035, 20.992868], [12.565151, 1.5035, 26.456815]]}}, "run_times": ["r²SCAN relaxation of a strained layer in the DFT code, 2 runs (20 atoms): 17 to 27 s each on 16 vCPUs (AMD EPYC).", "r²SCAN bands and permittivity of a strained layer in the DFT code, 2 runs (20 atoms): 65 to 79 s each on 16 vCPUs (AMD EPYC).", "r²SCAN, HSE06, dielectric-dependent hybrid and spin–orbit levels of a strained layer in the DFT code, 2 runs (20 atoms): 54 to 68 s each on 16 vCPUs (AMD EPYC).", "r²SCAN relaxation of the superlattice (100 atoms): 59 s on 16 vCPUs (AMD EPYC)."]}